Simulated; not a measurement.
{"formula": "FrGa(SeO4)2", "space_group": "C2/m", "property": "electric field gradients and quadrupole couplings", "method": {"name": "r²SCAN", "program": "dft", "known_error": "In our tests on 74 crystals, 83 quadrupole couplings of various elements lay typically 10% from the measured ones, and within 25% four times in five, though small ones can be far off."}, "notes": ["The gradients are for atoms at rest. Vzz is the tensor's principal value of largest size. A coupling is the size of eQVzz/h, for the isotope's tabulated quadrupole moment Q (Stone, IAEA, INDC(NDS)-0833, 2021). A site's number counts its element's sites in the structure's order.", "We haven't compared a gradient at Fr with measurement, so the known error doesn't cover it.", "The values leave out spin–orbit coupling.", "The remaining notes are on the crystal's structure and ground state.", "Nearly all the compounds of Fr from which the hull is built are copies of like elements' compounds, so a missing competing phase is likelier than usual.", "The gap in r²SCAN is typically 20 to 30% too narrow, by our tests."], "structure": {"cell": {"a": 8.331, "b": 5.395, "c": 8.989, "beta": 96.88}, "sites": [["Fr", "2a", 0, 0, 0], ["Ga", "2c", 0, 0, 0.5], ["Se", "4i", 0.3784, 0, 0.6731], ["O", "4i", 0.235, 0, 0.5301], ["O", "4i", 0.3195, 0, 0.8379], ["O", "8j", 0.0048, 0.253, 0.3407]], "relaxed_in": "r²SCAN", "starting_structure": "a guess, made by putting other elements into another crystal's structure, with its cell estimated from like compounds, by learned potentials and a fit to DFT's volumes"}, "values": {"sites": {"Fr": {"Vzz_1e21_V_per_m2": -15.7, "asymmetry": 0.73}, "Ga": {"Vzz_1e21_V_per_m2": 1.45, "asymmetry": 0.35, "Vzz_axis": "at 83° to its shortest bond (to O)", "isotope": "69Ga", "quadrupole_coupling_size_MHz": 5.98, "highest_NQR_line_MHz": 3.05}, "Se": {"Vzz_1e21_V_per_m2": -5.57, "asymmetry": 0.35}, "O1": {"Vzz_1e21_V_per_m2": 18.3, "asymmetry": 0.32, "isotope": "17O", "quadrupole_coupling_size_MHz": 11.3, "highest_NQR_line_MHz": 3.34}, "O2": {"Vzz_1e21_V_per_m2": 18.3, "asymmetry": 0.04, "isotope": "17O", "quadrupole_coupling_size_MHz": 11.3, "highest_NQR_line_MHz": 3.39}, "O3": {"Vzz_1e21_V_per_m2": 17.7, "asymmetry": 0.27, "isotope": "17O", "quadrupole_coupling_size_MHz": 11.0, "highest_NQR_line_MHz": 3.24}}}, "ground_state": {"method": "r²SCAN", "program": "dft", "energy_above_hull_meV_per_atom": 0, "magnetic_order": "none"}, "notes_on_the_results": {"notes": ["By Löwdin's projections, Ga's p orbital along the axis of Vzz holds 0.41 electrons, and the two across it 0.42 each on average. These counts move charge from anions to cations, so they compare only between sites with like neighbours, and to about 0.03 electron. In our tests an imbalance of under 0.2 electron followed the gradient poorly."]}, "run_times": {"this_property": ["r²SCAN single point with electric field gradients (12 atoms, 243 k-points): 48 s on 4 vCPUs (Intel Xeon).", "r²SCAN single point (12 atoms, 243 k-points): 59 s on 4 vCPUs (Intel Xeon).", "Together these used 7.1 vCPU-minutes."]}}